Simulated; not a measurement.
{"formula": "Hf2Ni2AlBi", "space_group": "I-42d", "property": "elastic stiffness", "method": {"name": "r²SCAN, from the stresses under strains of about 1% with the atoms relaxed, at 0 K", "program": "dft", "known_error": "In our tests of r²SCAN on semiconductors and insulators without moments, the bulk modulus was typically 6% from the measured one (167 crystals), and the shear modulus 4%, mostly too high (57)."}, "notes": ["The constants are the independent ones, in Voigt's notation, with x along a and y in the plane of a and b.", "The first three moduli are a polycrystal's, as Hill's means of Reuss's and Voigt's bounds, and they give the sound speeds and the Debye temperature. The hydrostatic bulk modulus is a single crystal's, in the limit of zero pressure. The minimum conductivity is Cahill's estimate of what vibrations alone would carry in the same solid fully disordered, at high temperature, and isn't the crystal's.", "An elastically stable crystal can still have unstable vibrations.", "The values leave out spin–orbit coupling.", "The remaining notes are on the crystal's structure and ground state.", "Without spin–orbit coupling, the gap in r²SCAN of a compound of Pb, Bi or Po can be far wider than the real one, as it is in PbTe and Bi₂Te₃."], "structure": {"cell": {"a": 6.054, "c": 12.095}, "sites": [["Hf", "8c", 0, 0, 0.242], ["Ni", "8d", 0.2377, 0.25, 0.125], ["Al", "4a", 0, 0, 0], ["Bi", "4b", 0, 0, 0.5]], "relaxed_in": "r²SCAN", "starting_structure": "a calculated one from the Open Quantum Materials Database"}, "values": {"bulk_modulus_GPa": 130, "shear_modulus_GPa": 79.8, "young_modulus_GPa": 199, "poisson_ratio": 0.24, "elastically_stable": true, "elastic_constants_GPa": {"C11": 249, "C12": 73.5, "C13": 69.7, "C33": 243, "C44": 74.8, "C66": 74.7}, "density_g_per_cm3": 10.6, "hydrostatic_bulk_modulus_GPa": 130, "bulk_modulus_bounds_GPa": [130, 130], "shear_modulus_bounds_GPa": [79.6, 80.1], "universal_anisotropy_index": 0.03, "bulk_over_shear_modulus": 1.62, "young_moduli_along_x_y_z_GPa": [216, 216, 213], "linear_compressibilities_along_x_y_z_per_TPa": [2.53, 2.53, 2.66], "longitudinal_sound_speed_km_per_s": 4.71, "transverse_sound_speed_km_per_s": 2.74, "mean_sound_speed_km_per_s": 3.04, "debye_temperature_K": 342, "minimum_lattice_thermal_conductivity_W_per_m_K": 0.81}, "ground_state": {"method": "r²SCAN", "program": "dft", "energy_above_hull_meV_per_atom": 4, "magnetic_order": "none"}, "run_times": {"this_property": ["r²SCAN relaxation in a fixed cell for the elastic constants, 4 runs (12 atoms, 245 k-points, 4 steps): 31 to 53 s each on 16 vCPUs (AMD EPYC), summing to 2.8 min."]}}